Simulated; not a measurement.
{"step": "Ru(hfac)2(CO)2* → Ru(hfac)2(CO)* + CO*", "abbreviations": {"hfac": "hexafluoroacetylacetonate, C5HO2F6"}, "face": "Ru(0001)", "about": "Part of a network of reactions for the thermal atomic layer deposition of Ru on itself. The slab was cut from the crystal at rev-vdW-DF2's lattice (a = 2.711, c = 4.276 Å), and is 6.4 Å thick, with its lowest 50% of atoms held. In rev-vdW-DF2's tests of this slab with Cl, CO and an adatom, a finer k-mesh than the energies' moved an energy of adsorption by up to 0.01 eV (0.5%), a wider cell (where the site was the same) by 0.01 eV (0.6%), and more held layers by 0.07 eV (3.3%), where the percentages are of those energies' mean size.", "method": "Plane-wave PAW DFT in our DFT code. rev-vdW-DF2 made the structures and vibrations, from starts that learned potentials proposed, and r²SCAN+rVV10, optB88-vdW and RPBE are single points on those structures. optB88-vdW is close kin to rev-vdW-DF2, so their agreement shows little, and RPBE has no dispersion, so it binds large fragments too weakly. A star marks what is adsorbed. Each fragment is alone in its cell on a clean face, where a film that grows is crowded and rough. Energies are electronic, with no zero-point energy unless they say so. The slab is Ru100, with its lowest 50 atoms held, in a cell of 1.59 nm² by 27.5 Å, with a dipole correction. Its k-mesh is 2×2 shifted for structures and 3×3 shifted for energies, which are extrapolated from a Gaussian smearing of 0.2 eV. Each energy had a search for lower electronic states. rev-vdW-DF2's also tested for a magnet, and the other methods have spin only where it found one. Wavenumbers are with the slab held still, so by the reduced mass the stretch of a bond to one of its atoms is too low, by up to about half where that atom is much the lighter. Reactants and products are each at their lowest found, and apart, from runs that aren't among those timed here. For a metal complex that any cycle doses, a whole silane, H2, O2, O3 and N2O, that is only among the forms in which it lands from the gas. Free molecules and solids were relaxed in rev-vdW-DF2 too, in cells and meshes of their own, and each method has one cutoff for them and the slab. Atoms count as bonded within 1.22 times the sum of their covalent radii plus 0.1 Å, and hollows of different stacking aren't told apart.", "search": "The learned potential PET-MAD began 18 scans and 40 guesses with the bonds half made, and refined the lowest, which it also tried at 24 other places. Another learned potential climbed from 32 copies of the lowest tops. DFT tried 3 of the lowest paths, and a lower one may exist. Moves between sites and conformers are taken to be faster than the step. One calculator jumped between all these structures, which is the likely cause of any warning on its trajectory's energy.", "known_errors": ["Against 15 barriers of small molecules on Ru, Rh, Ir and NiAl, derived from measurements (three are those of functionals that match molecular beams, one of them RPBE), the mean absolute error was 0.41 eV (46% of the mean size) in rev-vdW-DF2, 0.50 (55%) in r²SCAN+rVV10, 0.35 (39%) in optB88-vdW and 0.16 (18%) in RPBE. On average rev-vdW-DF2 put the 7 from the gas 0.56 eV (77%) too low, the 5 splittings on the surface 0.29 eV (31%) too low and the 3 recombinations 0.28 eV (22%) too high. In rev-vdW-DF2, 29 differences between them of over 0.2 eV (0.87 on average) were 58% off, and 86% had the right sign. So rev-vdW-DF2 missed our pass mark (0.2 eV and 25%, with differences under 50% off and 85% right in sign). RPBE met it. Trends between faces are barely tested. No measured case had a halogen, a precursor or a large ligand, or was on Mo or a silicide.", "In all 26 whole reactions that were checked against tabulated enthalpies (of metal halides, carbonyls and RuO₄), all four methods put the way from the gaseous precursor to the film too far uphill, by a mean 1.6 to 1.9 eV a molecule (47% to 57% of the mean size). Their spread doesn't show this error, and how it's shared among the steps is unknown.", "A random 162 steps were searched again on PET-MAD alone, about three times as hard and from another seed. In rev-vdW-DF2 its top was over 0.1 eV lower (about 14% of a typical barrier) in 24, and that much higher in 11. Only 10 of the lower ones were converged saddles that lead to the products, and those were at most 0.5 eV lower.", "As a test of the program alone, VASP made r²SCAN+rVV10 single points on the same structures for 1099 steps of smaller fragments without spin. Its barriers differed from our DFT code's by a mean 0.004 eV (0.6% of their mean size), and by at most 0.03."], "outcome": "The top is a saddle that was converged on DFT's forces, with a negative curvature along its mode. DFT relaxations from its two sides gave the structures before and after it. Those could stop at 0.05 eV/Å, so either may be a shelf and no true minimum.", "top_above_the_reactants_eV": {"rev-vdW-DF2": 0.33, "r²SCAN+rVV10": 0.48, "optB88-vdW": 0.38, "RPBE": -0.48, "range": "0.96 eV, 230% of their mean size (0.15 eV without RPBE)"}, "top_above_the_free_molecule_eV": {"rev-vdW-DF2": -3.02, "r²SCAN+rVV10": -3.97, "optB88-vdW": -3.1, "RPBE": 0.56, "range": "4.53 eV, 170% of their mean size (0.95 eV without RPBE)", "signs": "differ, but only by RPBE's"}, "reaction_energy_eV": {"rev-vdW-DF2": -1.63, "r²SCAN+rVV10": -1.77, "optB88-vdW": -1.46, "RPBE": -1.36, "range": "0.41 eV, 26% of their mean size (0.31 eV without RPBE)", "signs": "agree"}, "rates": {"about": "By transition-state theory, at kT/h over the highest in free energy of the top and the two sides, with no tunnelling, diffusion or count of equivalent paths. Where two fragments meet, a constant is per site, and is to be multiplied by both coverages. The adsorbate's atoms vibrate harmonically on a rigid slab, with imaginary modes and those under 50 cm⁻¹ raised to that, which understates the entropy of what is loosely bound.", "°C": [200, 300, 400], "forward": {"rev-vdW-DF2_zero_point_change_to_the_top_eV": 0.03, "rev-vdW-DF2_prefactor_over_the_top_at_300_°C_per_s": "1.2e+13", "log10_rate_constant_per_s": {"rev-vdW-DF2": [9.2, 9.9, 10.4], "r²SCAN+rVV10": [7.6, 8.6, 9.3], "optB88-vdW": [8.7, 9.5, 10.0], "RPBE": [13.0, 13.1, 13.1], "range": [5.4, 4.5, 3.8], "range_without_RPBE": [1.6, 1.3, 1.1]}}, "backward": {"rev-vdW-DF2_zero_point_change_to_the_top_eV": 0.06, "rev-vdW-DF2_prefactor_over_the_top_at_300_°C_per_s": "3.9e+12", "log10_rate_constant_per_s": {"rev-vdW-DF2": [-8.9, -5.2, -2.5], "r²SCAN+rVV10": [-12.0, -7.7, -4.7], "optB88-vdW": [-7.7, -4.1, -1.7], "RPBE": [-2.3, 0.3, 2.2], "range": [9.7, 8.0, 6.9], "range_without_RPBE": [4.3, 3.6, 3.0]}}, "from_the_gas": {"about": "Of an ideal gas that is trapped at every collision, and then either leaves or takes this step, on 15 sites a nm².", "collisions_per_site_and_s_at_10_Pa": [3400.0, 3100.0, 2800.0], "log10_chance_per_collision": {"rev-vdW-DF2": [0.0, 0.0, 0.0], "r²SCAN+rVV10": [0.0, 0.0, 0.0], "optB88-vdW": [0.0, 0.0, 0.0], "RPBE": [-18.5, -16.6, -15.2], "range": [18.5, 16.6, 15.2], "range_without_RPBE": [0.0, 0.0, 0.0]}}}, "in_rev-vdW-DF2": {"apart": {"Ru(hfac)2(CO)2*": "O to 1 Ru (×3); C to 1 Ru (×5)", "Ru(hfac)2(CO)*": "Ru to 2 Ru; O to 1 Ru (×4); C to 1 Ru (×6)", "CO*": "C to 1 Ru"}, "along_the_path": {"before": {"eV_against_the_top_on_the_structures_mesh": 0.0, "parting_Ru1–C2_Å": 2.23, "bonded": "Ru to 1 Ru; C to 2 Ru; O to 1 Ru (×3); C to 1 Ru (×3)"}, "top": {"eV_against_the_top_on_the_structures_mesh": 0.0, "parting_Ru1–C2_Å": 2.36, "bonded": "Ru to 2 Ru; C to 2 Ru; O to 1 Ru (×2); C to 1 Ru (×3)"}, "after": {"eV_against_the_top_on_the_structures_mesh": -0.66, "parting_Ru1–C2_Å": 3.32, "bonded": "Ru to 2 Ru; C to 3 Ru; O to 1 Ru (×2); C to 1 Ru (×3)"}}, "at_the_top": {"bonds_to_the_slab_Å": {"Ru1–Ru(s)": [2.92, 3.1], "C2–Ru(s)": [1.89, 2.41], "O20–Ru(s)": [2.08], "C21–Ru(s)": [2.21], "C22–Ru(s)": [2.28], "C24–Ru(s)": [2.19], "O25–Ru(s)": [2.14]}, "own_bonds_Å": {"Ru1–C2": 2.36, "C2–O3": 1.21, "Ru1–C4": 1.85, "C4–O5": 1.16, "Ru1–O6": 2.05, "O6–C7": 1.27, "C7–C8": 1.4, "C8–C10": 1.4, "Ru1–O11": 2.05, "C10–O11": 1.27, "C10–C12": 1.54, "C12–F13": 1.35, "C12–F14": 1.34, "C12–F15": 1.35, "C7–C16": 1.54, "C16–F17": 1.35, "C16–F18": 1.35, "C16–F19": 1.35, "Ru1–O20": 2.13, "O20–C21": 1.41, "C21–C22": 1.47, "C22–C24": 1.44, "Ru1–O25": 2.16, "C24–O25": 1.39, "C24–C26": 1.52, "C26–F27": 1.35, "C26–F28": 1.39, "C26–F29": 1.35, "C21–C30": 1.53, "C30–F31": 1.35, "C30–F32": 1.37, "C30–F33": 1.36}, "bader_charge_e": -1.56, "bader_charges_e": {"Ru1": 1.18, "C2": 0.61, "O3": -1.1, "C4": 0.96, "O5": -1.09, "O6": -1.05, "C7": 0.8, "C8": -0.01, "C10": 0.8, "O11": -1.04, "C12": 1.78, "F13": -0.61, "F14": -0.62, "F15": -0.62, "C16": 1.77, "F17": -0.62, "F18": -0.62, "F19": -0.63, "O20": -1.0, "C21": 0.39, "C22": -0.1, "C24": 0.46, "O25": -1.03, "C26": 1.7, "F27": -0.62, "F28": -0.63, "F29": -0.64, "C30": 1.73, "F31": -0.62, "F32": -0.64, "F33": -0.64}, "work_function_eV": {"clean": 5.29, "with_it": 5.36}, "d_band_centre_of_the_bonded_atoms_when_clean_eV": -1.46, "largest_move_of_a_slab_atom_Å": 0.14, "wavenumbers_cm-1": "37i 16 22 27 28 38 42 51 57 62 72 77 81 93 104 111 114 116 122 143 160 168 185 188 210 218 222 232 250 254 257 273 274 281 326 335 347 363 365 380 397 420 449 459 468 491 497 499 506 509 513 515 517 538 553 570 579 582 587 616 645 669 677 697 721 726 743 755 776 799 813 866 934 944 945 1007 1045 1071 1079 1089 1095 1100 1128 1135 1145 1153 1166 1201 1207 1237 1283 1392 1449 1526 1569 1605 1988 3064 3156", "structure_Å": "Ru1 0.00 0.00 2.73; C2 -1.78 1.15 1.70; O3 -2.78 1.46 2.31; C4 -1.54 -0.67 3.50; O5 -2.44 -1.16 4.04; O6 -0.06 1.91 3.48; C7 0.42 2.24 4.60; C8 1.01 1.44 5.58; H9 1.32 1.90 6.51; C10 1.25 0.07 5.40; O11 1.03 -0.65 4.38; C12 1.87 -0.73 6.57; F13 0.89 -1.45 7.17; F14 2.81 -1.59 6.13; F15 2.43 0.07 7.50; C16 0.31 3.76 4.84; F17 -0.98 4.15 4.75; F18 0.78 4.13 6.05; F19 1.01 4.43 3.89; O20 0.39 -1.92 1.91; C21 1.57 -2.67 2.06; C22 2.81 -1.90 2.18; H23 3.64 -2.44 2.65; C24 2.98 -0.47 2.13; O25 2.00 0.50 2.09; C26 4.16 0.06 2.95; F27 3.82 0.35 4.22; F28 4.64 1.26 2.43; F29 5.21 -0.79 3.00; C30 1.39 -3.79 3.09; F31 1.11 -3.34 4.33; F32 0.35 -4.62 2.76; F33 2.50 -4.56 3.19; Ru(s) 0.55 -1.25 -0.06; Ru(s) -0.71 1.13 0.14; Ru(s) -3.51 1.16 0.03; Ru(s) 1.97 -3.51 0.05; Ru(s) 3.36 -1.17 0.09; Ru(s) 1.96 1.14 0.05"}}, "notes": ["Ru(hfac)2(CO)2* is taken as it lands from the gas, with no full bond from its Ru to the slab. A form with one may be much lower, and may be the one in which it lands on another face.", "Whatever has over nine atoms other than H is in a wider cell than the rest. Each energy is taken against its own cell's clean slab.", "In RPBE the reactant lies above the free molecule at this structure, so that method's rates here mean little.", "In RPBE the top lies below the reactants or the products, so the barrier is only the rise to the higher of those."], "run_times": ["a search for a fragment's poses with the learned potential PET-MAD (133 atoms): 2,227 s on 16 vCPUs (AMD EPYC).", "a search for a step's saddles with the learned potential PET-MAD (133 atoms): 1,889 s on 16 vCPUs (AMD EPYC).", "rev-vdW-DF2 search for a saddle and its ends in our DFT code, with the learned potential PET-MAD choosing the steps (133 atoms): 3,241 s on 16 vCPUs (Intel Xeon).", "rev-vdW-DF2 relaxation of a slab in our DFT code (100 atoms): 82 s on 16 vCPUs (AMD EPYC).", "rev-vdW-DF2 single point on a slab in our DFT code, with a search for lower electronic states, 2 runs (100 atoms): 43 to 1,062 s each on 16 vCPUs (AMD EPYC).", "r²SCAN+rVV10 single point on a slab in our DFT code, with a search for lower electronic states, 2 runs (100 to 133 atoms): 330 to 2,112 s each on 16 vCPUs (AMD EPYC, Intel Xeon).", "optB88-vdW single point on a slab in our DFT code, with a search for lower electronic states, 2 runs (100 to 133 atoms): 94 to 157 s each on 16 vCPUs (AMD EPYC).", "RPBE single point on a slab in our DFT code, with a search for lower electronic states, 2 runs (100 to 133 atoms): 73 to 160 s each on 16 vCPUs (AMD EPYC).", "searches for saddles and their ends with a learned potential, and not DFT (133 atoms): 47 s on one shared H100.", "a run of our DFT code that needed more memory (133 atoms): 406 s on 16 vCPUs (AMD EPYC).", "rev-vdW-DF2 single point on a slab in our DFT code, with a search for lower electronic states (133 atoms): 1,340 s on 32 vCPUs (Intel Xeon).", "rev-vdW-DF2 force constants of an adsorbate by finite differences in our DFT code, 6 runs (133 atoms): 1,294 to 7,611 s each on 16 vCPUs (AMD EPYC, Intel Xeon)."]}